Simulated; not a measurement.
{"formula": "TiRuIr2", "space_group": "P4/mmm", "property": "relaxed structure and formation energy", "method": {"name": "r²SCAN", "program": "dft", "known_error": "On alloys and other crystals with few anions or none in our tests, it missed measured formation enthalpies by 0.05 eV per atom and volumes by 1.5% on average. Its competing phases and elements may have used any of our builds. Put on one zero, their energies agreed within 0.13 meV per atom in nine of ten, but about one magnetic run in fifty ended in another state."}, "notes": ["A learned potential took the relaxation's first steps, and DFT finished it. No distortion of lower symmetry was looked for, except any that an order of spins or orbitals brings, so the crystal may be unstable against one.", "The values with spin–orbit coupling rest on a further run, with no atom moved. All the others leave it out.", "The hull is built from a list of measured and predicted phases of these elements, in the same method. Most of those were relaxed by a learned potential and then loosely by DFT, which in a few left the potential's cell as it was.", "In our tests the cohesive energies of 22 transition metals missed by 0.4 eV per atom on average, and a compound carries its elements' errors in proportion.", "The states at the Fermi level are averaged over about 0.1 eV.", "The formation energy is relative to ω-Ti (lower in r²SCAN than its usual form), hcp Ru and fcc Ir.", "Our list of phases has no other structure of this formula, so none was compared."], "values": {"formation_energy_eV_per_atom": -0.608, "energy_above_hull_meV_per_atom": 53, "cohesive_energy_eV_per_atom": 6.92, "band_gap_eV": 0.0, "states_at_fermi_level_per_eV_per_atom": 1.01, "unenhanced_sommerfeld_coefficient_mJ_per_K2_per_mol_of_atoms": 2.38, "density_g_per_cm3": 15.61, "volume_Å3_per_atom": 14.19, "magnetic_order": "none", "formation_energy_with_spin_orbit_eV_per_atom": -0.612, "band_gap_with_spin_orbit_eV": 0.0, "states_at_fermi_level_with_spin_orbit_per_eV_per_atom": 0.95, "dimensions_of_bonding": 3, "is_polar": false, "nearest_neighbours_Å": {"Ru–Ir": 2.72, "Ti–Ir": 2.72}, "neighbours": {"Ti": "8 Ir at 2.72 Å and 4 Ru at 2.72 Å [cuboctahedron]", "Ru": "8 Ir at 2.72 Å and 4 Ti at 2.72 Å [cuboctahedron]", "Ir": "4 Ti at 2.72 Å, 4 Ru at 2.72 Å and 4 Ir at 2.72 Å [cuboctahedron]"}, "shortest_distances_of_other_pairs_Å": {"Ti–Ti": 3.83, "Ru–Ru": 3.83}, "lowest_mixture_of_other_formulas": [{"formula": "TiIr3", "space_group": "Pm-3m", "share_of_atoms": 0.667, "formation_energy_eV_per_atom": -0.782, "structure_is_from": "the Materials Project"}, {"formula": "TiRu", "space_group": "Pm-3m", "share_of_atoms": 0.167, "formation_energy_eV_per_atom": -0.839, "structure_is_from": "the Materials Project"}, {"formula": "Ru", "share_of_atoms": 0.167}], "energy_above_that_mixture_meV_per_atom": 53}, "structure": {"cell": {"a": 3.849, "c": 3.831}, "sites": [["Ti", "1a", 0, 0, 0], ["Ru", "1c", 0.5, 0.5, 0], ["Ir", "2e", 0, 0.5, 0.5]], "relaxed_in": "r²SCAN", "before_relaxation": {"source": "a calculated one from the Alexandria database", "space_group": "P4/mmm", "cell": {"a": 3.88, "c": 3.85}, "sites": [["Ti", "1a", 0, 0, 0], ["Ru", "1c", 0.5, 0.5, 0], ["Ir", "2e", 0, 0.5, 0.5]]}}, "notes_on_the_results": {"notes": ["No lower state came from starting with parallel or opposed spins. The first, coarse run had moments, which died in the relaxation."]}, "run_times": {"relaxation_and_ground_state": ["The learned potential PET-MAD, first guess at the structure, which DFT may not use (4 atoms): 12 s on 4 vCPUs (AMD EPYC).", "r²SCAN single point, 16 runs: from 6 s (4 atoms, 640 k-points, light settings) to 34 s (8 atoms, 320 k-points, spin-polarised, light settings) on 4 vCPUs (Intel Xeon), summing to 4.0 min.", "r²SCAN relaxation, 2 runs (4 atoms, 640 k-points, spin-polarised, 4 steps): 22 to 25 s each on 4 vCPUs (Intel Xeon).", "r²SCAN relaxation (4 atoms, 3,456 k-points, 5 steps): 6 s on 16 vCPUs (AMD EPYC).", "r²SCAN single point with band energies (4 atoms, 686 k-points, bands at 322 k-points): 13 s on 4 vCPUs (Intel Xeon).", "r²SCAN single point with density of states (4 atoms, 2,662 k-points): 23 s on 4 vCPUs (Intel Xeon).", "r²SCAN+SOC single point with density of states (4 atoms, 2,662 k-points): 12 s on 16 vCPUs (AMD EPYC).", "Together these used 27 vCPU-minutes."]}}